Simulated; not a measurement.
{"formula": "Rb(H2SeO3)(HSeO3)", "space_group": "P2_12_12_1", "property": "relaxed structure and ground state", "method": {"name": "PBEsol", "program": "VASP 6.6.1", "in_general": "The crystal is relaxed with density functional theory in VASP, a plane-wave PAW code, using PBEsol, a GGA functional, with spin. DFT starts from a learned potential's guess (PET-MAD or PET-OMat) where that lies near the starting structure, and from the starting structure too where the guess goes far. A few collinear magnetic orders are tried wherever a moment survives, and the relaxation keeps the starting symmetry unless such an order lowers it. All this is at 0 K, for perfectly ordered crystals, without zero-point energy, spin–orbit coupling, a Hubbard U or long-range dispersion forces. VASP gives the energies, forces and stresses, and our own optimiser moves the atoms and the cell, with the stress corrected for the finite cutoff."}, "values": {"volume_Å3_per_atom": 13.68, "density_g_per_cm3": 3.46, "formation_energy_eV_per_atom": -1.124, "band_gap_eV": 4.13, "least_direct_gap_eV": 4.24, "magnetic_order": "none"}, "structure": {"cell": {"a": 5.915, "b": 6.256, "c": 17.748}, "sites": [["Rb", "4a", 0.0219, 0.0142, 0.3343], ["H", "4a", 0.0356, 0.2638, 0.7192], ["H", "4a", 0.1378, 0.031, 0.1362], ["H", "4a", 0.231, 0.721, 0.5145], ["Se", "4a", 0.0119, 0.9184, 0.9944], ["Se", "4a", 0.0322, 0.4563, 0.8551], ["O", "4a", 0.0367, 0.4418, 0.411], ["O", "4a", 0.0497, 0.7301, 0.8314], ["O", "4a", 0.1695, 0.3303, 0.7854], ["O", "4a", 0.2106, 0.5741, 0.5436], ["O", "4a", 0.2473, 0.9095, 0.6774], ["O", "4a", 0.2442, 0.0702, 0.9791]], "relaxed_in": "PBEsol", "starting_structure": "a measured one from the Crystallography Open Database", "before_relaxation": {"space_group": "P2_12_12_1", "cell": {"a": 5.899, "b": 6.243, "c": 17.909}, "sites": [["Rb", "4a", 0.0121, 0.0163, 0.3322], ["H", "4a", 0.0215, 0.252, 0.7205], ["H", "4a", 0.1486, 0.0346, 0.1354], ["H", "4a", 0.232, 0.7093, 0.5114], ["Se", "4a", 0.0191, 0.9187, 0.9914], ["Se", "4a", 0.0337, 0.4536, 0.855], ["O", "4a", 0.027, 0.4393, 0.4147], ["O", "4a", 0.0588, 0.7203, 0.8285], ["O", "4a", 0.1729, 0.3248, 0.7889], ["O", "4a", 0.2067, 0.5674, 0.5417], ["O", "4a", 0.2417, 0.9059, 0.6752], ["O", "4a", 0.2425, 0.0708, 0.9733]]}}, "measured": ["Measured at an unlisted temperature: a = 5.899 Å, b = 6.243 Å and c = 17.909 Å (Kristallografiya 22, 69, 1977; COD 1530500). The relaxed volume is 0.4% smaller. In the measured cell, the relaxed fractional coordinates put every atom within 0.12 Å of its measured place."], "notes_on_the_results": {"notes": ["Relaxed Rb(H₂SeO₃)(HSeO₃): space group P2_12_12_1, 48 atoms in the primitive cell, 13.68 Å³ per atom, 3.46 g/cm³", "Neighbours: Rb has 8 O at 2.90 to 3.14 Å [2 more O at 3.74 to 3.83 Å]. H1, H2 and H3 have 1 O at 1.05 to 1.07 Å, and face 1 O at 1.44 to 1.48 Å (O–H···O 172 to 176°). Se1 and Se2 have 3 O at 1.68 to 1.77 Å [SeO₃ trigonal pyramid]. O1 and O6 have 1 H at 1.44 to 1.46 Å on another atom, 1 Se at 1.69 to 1.71 Å and 1 Rb at 2.97 to 3.00 Å. O2 and O4 have 1 H at 1.05 to 1.06 Å, 1 Se at 1.77 Å and 1 Rb at 2.90 to 3.00 Å. O3 has 1 H at 1.48 Å on another atom, 1 Se at 1.68 Å and 2 Rb at 2.95 and 3.13 Å. O5 has 1 H at 1.07 Å, 1 Se at 1.77 Å and 2 Rb at 3.12 and 3.14 Å.", "Formation energy: −1.124 eV per atom, from bcc Rb (space group Im-3m), H₂ molecules, trigonal Se (space group P3_121) and O₂ molecules.", "Magnetism: no moments survive from a start with parallel spins.", "Band gap (PBEsol): 4.13 eV, indirect, from the zone-boundary point k = (0, 0.5, 0) to Γ. The least direct gap is 4.24 eV, at Γ. Here k is in the reciprocal axes of the conventional cell."]}, "run_times": {"this_calculation": ["The learned potential PET-MAD, first guess at the structure, which DFT may not use (48 atoms): 28 s on 4 vCPUs (AMD EPYC).", "VASP, PBEsol single point, 2 runs (48 atoms): 2.0 min (9 k-points, spin-polarised, light settings) and 6.3 min (32 k-points) on 32 vCPUs (AMD EPYC).", "The learned potential PET-OMat, finite-difference Hessian to precondition DFT's relaxation (48 atoms): 15 s on 4 vCPUs (Intel Xeon).", "VASP, PBEsol relaxation (48 atoms, 9 k-points, 6 steps): 8.0 min on 32 vCPUs (AMD EPYC).", "VASP, PBEsol single point with band energies (48 atoms, 18 k-points, bands at 76 k-points): 14 min on 32 vCPUs (AMD EPYC).", "Together these used 16 vCPU-hours."]}}